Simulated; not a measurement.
{"formula": "Y6ZnTe5", "space_group": "C2/m", "property": "optical response and colour of a metal", "method": {"name": "r²SCAN+rVV10", "program": "dft", "known_error": "In our tests on 21 metals, its reflectance near 633 nm missed the measured one by 4 percentage points in the median, but by 19 to 28 in copper, TiN and AuAl₂, and in an earlier test by 38 in VN."}, "notes": ["The spectrum is that of independent particles, without local fields or spin–orbit coupling. The free electrons' damping isn't calculated, but taken as 0.1 eV. The transitions between bands are smeared by 0.1 eV, and their lifetimes, which would smooth peaks and dips, are left out.", "A reflectance is a flat surface's at normal incidence, and the colour is that of its mirror reflection in daylight. They and ε are means over polarisations. The film is free-standing and has that mean ε, and the sunlight is AM1.5G. The sphere is far smaller than the wavelength, and a value for a range is a mean over photon energy. The dip is the lowest clear local minimum from 390 to 750 nm, and its place is only rough.", "The lowest plasmon is taken as the first energy at which ε₁ rises through zero with an ε₂ under 2, or under 5 if that zero is sharp. The strongest peak of energy loss can lie far higher. Over 8 eV ε₁ often grazes zero, so the plasmon can be many eV wide, and another zero could have counted. Its energy hasn't been tested against measurement."], "values": {"unscreened_plasma_energy_of_free_electrons_eV": 3.25, "least_unscreened_plasma_energy_over_polarisations_eV": 3.14, "polarisation_of_plasmon_and_onset": "none, as they are those of the mean ε", "lowest_plasmon_eV": 15.65, "interband_onset_eV": null, "reflectance_percent": {"450 nm": 23, "550 nm": 28, "633 nm": 32, "650 nm": 33}, "permittivity_at_633_nm": {"ε1": 2.2, "ε2": 7.4}, "dip_in_reflectance": {"wavelength_nm": 440, "reflectance_percent": 23}, "interband_ε2": {"0.5 eV": 11, "0.75 eV": 11, "1 eV": 16, "1.25 eV": 12, "1.5 eV": 8.8, "2 eV": 7.0, "3 eV": 5.0, "5 eV": 8.0}, "colour_CIELAB": {"L*": 60, "a*": 2, "b*": 8, "C*": 8}, "sunlight_absorbed_by_an_opaque_piece_percent": 61, "daylight_through_a_10_nm_film_percent": 54, "width_of_hyperbolic_range_eV": 0.0, "absorption_of_a_small_sphere_in_water_um2_per_um3": {"400 to 700 nm": 17, "700 to 1350 nm": 12}, "mean_interband_ε2_from_800_to_2500_nm": 12}, "structure": {"cell": {"a": 7.503, "b": 12.961, "c": 7.482, "beta": 109.44}, "sites": [["Y", "4i", 0.2263, 0, 0.7609], ["Y", "8j", 0.2302, 0.1539, 0.2313], ["Zn", "2a", 0, 0, 0], ["Te", "2d", 0, 0.5, 0.5], ["Te", "4g", 0, 0.3356, 0], ["Te", "4h", 0, 0.1769, 0.5]], "relaxed_in": "r²SCAN+rVV10", "starting_structure": "a calculated one from the Alexandria database"}, "ground_state": {"method": "r²SCAN+rVV10", "program": "dft", "energy_above_hull_meV_per_atom": 0, "magnetic_order": "none"}, "notes_on_the_results": {"notes": ["The free electrons' plasma energy is 3.25 eV (3.4 along b, 3.2 nearly perpendicular to the bc plane and 3.1 at 8° from c). The mean ε₁ first rises through zero at 0.79 eV, but with an ε₂ of 14 that is too damped to count as a plasmon. The lowest zero that is sharp, or has little loss, is the plasmon at 15.65 eV.", "Up to 8 eV, the mean ε₂ of the transitions between bands has local peaks of 16 at 1.0 eV and 9.2 at 5.7 eV. It is already over 1 at 0.3 eV, the lowest energy that is looked at, so no onset is given. A clear window, in which it stays under 1 just above the plasmon, is looked for only where the plasmon lies under 5 eV.", "At 633 nm, depending on the polarisation, the reflectance runs from 30 to 35%, a contrast of 5 points.", "Between 0.5 and 5 eV, a small sphere of it in water absorbs with its most prominent peak at 2.44 eV, where its cross-section for each volume is 19 μm² per μm³ and ε is 2.9 + 5.6i for the polarisation that absorbs most. By 5 eV that cross-section has risen further, to 40. The sphere's plasmon needs ε₁ near −3.5 and a small ε₂.", "From 0.73 eV to 1.02 eV, ε₁ is negative for one polarisation and positive for another, and that is the widest of several such stretches. But to count as hyperbolic it has to be larger in size than ε₂ in both, and no such range is 0.05 eV wide. Within that stretch it comes nearest at 0.78 eV, where ε is −2.9 + 13i along b and 2.7 + 15i at 33° from a."]}, "run_times": {"this_property": ["r²SCAN+rVV10 single point with independent-particle optics (12 atoms, 192 k-points, 48-point k-mesh for the optics, 205 bands, k·p interpolation between the k-points): 61 s on 16 vCPUs (AMD EPYC)."]}}